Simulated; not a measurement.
{"molecule": "Ru(CO)3(PF3)", "what": "How tricarbonyl(trifluorophosphine)ruthenium ionises, takes up an electron and breaks into ions, in the gas", "formula": "C3F3O3PRu", "ligands": {"CO": "carbonyl", "PF3": "trifluorophosphine"}, "about": "Each species is calculated as one molecule in vacuum, in its lowest form found. Molecules are chosen to fill series, and some have never been made.", "series": ["The ions of M(CO)3(PF3), in the gas", "The ions of Ru(CO)3L (L neutral), in the gas", "The ions of Ru(CO)ₙ(PF3), in the gas", "The ions of Ru(CO)₄₋ₙ(PF3)ₙ, in the gas", "Ions by the loss of CO from M(CO)3(PF3), in the gas", "Ions by the loss of CO from Ru(CO)3L (L neutral), in the gas", "Ions by the loss of CO from Ru(CO)ₙ(PF3), in the gas", "Ions by the loss of PF3 from M(CO)3(PF3), in the gas", "Ions by the loss of L from Ru(CO)3L (L neutral), in the gas", "Ions by the loss of PF3 from Ru(CO)ₙ(PF3), in the gas"], "method": {"program": "PySCF 2.15.1, with density fitting. Our own code converges most of its orbitals, by direct minimisation, moves the atoms, and does some of its sums in a faster order.", "structures": "Relaxed in ωB97X-D3(BJ) and def2-TZVP (def2-SVP on C and H past 12 atoms), with core potentials beyond Kr, and with diffuse s and p functions for an anion. Differences of its forces gave the harmonic vibrations. Hirshfeld's charges and spins rest on spherical, spin-restricted Hartree–Fock atoms in their ground configurations, with fractional fillings.", "search": "A neutral's shapes, conformers and spins were searched with the learned potential OrbMol-v2, and then with DFT. Each ion was relaxed in its likely spins, first in def2-SVP, from the neutral's structure, from forms that the potential proposed and, with up to 8 atoms, from stretched and bent ones. It's the lowest form that any start reached, even if its bonds changed. Other isomers weren't searched for, and may lie lower.", "energies": "Differences of single points on those structures, with all electrons and scalar relativity (X2C), in x2c-TZVPPall with diffuse s, p and d functions (on H, x2c-TZVPall with a diffuse s). Each electronic state is the lowest found in ωB97X-D3(BJ), and the other methods start from it. Open shells are unrestricted, and so is a singlet where that was found to lower it. The main method is ωB97M-V, whose VV10 term is added after convergence, and B2GP-PLYP is a double hybrid. Each species has the spin that is lowest in ωB97M-V, unless all three other functionals put another lower. PBE0, and r²SCAN more so, tend to spread a hole or an extra electron too widely, which makes such ions too stable. An anion counts only if it holds its electron, in ωB97M-V and at its own structure, since the energy of one that doesn't depends on the basis.", "shared_terms": "Every method's value includes the same spin–orbit shift, from two-component X2C with Boettger's screening, in a split-valence basis, with 30% exact and 70% non-collinear Slater exchange, whose spin part is scaled where a transition metal's spin would otherwise change. In tests that scaling itself lowered a state by up to 0.14 eV (2% of an ionisation energy), and which states had it isn't recorded. The shift can also miss much of a degenerate level's lowering, which matters most in small radicals of heavy metals. Adiabatic values and thresholds are for 0 K, with the same unscaled zero-point energies. Vertical ones have none. An affinity is positive where the anion lies below the neutral.", "neutrals_whose_search_was_refined_in_PBE0-D3(BJ)_in_dft": ["Ru(CO)3(PF3)", "CO", "Ru(CO)3", "PF3"]}, "checks_against_measurements": ["On 24 measured vertical ionisation energies of transition metals' compounds (d⁰ and d¹⁰ halides and oxides, metallocenes and two carbonyls), ωB97M-V is off by a mean of 0.22 eV (2.3%), which passes the limit of 5% that was set beforehand, as do its trends. It had no case like this one, so this counts as unchecked.", "On 23 measured adiabatic ionisation energies of transition metals' compounds (small oxides, carbonyls, Cp compounds and three monofluorides), ωB97M-V is off by a mean of 0.22 eV (2.9%), which passes the limit of 5% that was set beforehand, as do its trends. It had no case like this one, so this counts as unchecked.", "On 36 measured adiabatic electron affinities of transition metals' compounds (mostly oxides and carbonyls, with only two halides), ωB97M-V is off by a mean of 0.20 eV (9.8%), which passes the limit of 12% that was set beforehand, as do its trends. It had no case like this one, so this counts as unchecked.", "On 14 measured vertical detachment energies (two thirds of them of metal halides' closed-shell anions), ωB97M-V is off by a mean of 0.13 eV (2.7%), but that is too few to judge. It gave no value for 1 more. Its mean signed error is -2.0%, and its largest is 0.22 eV. Its differences between related molecules are 17% off, and 5 of the 5 that are clearly not zero have the right sign. The other methods' mean errors are PBE0-D3(BJ) 11.1% on 14, r²SCAN-D4 15.0% on 14, B2GP-PLYP-D3(BJ) 5.4% on 14, CCSD(T) 1.2% on 14.", "On 16 measured thresholds of dissociative ionisation (of halomethanes, three hydrides and three carbonyls), ωB97M-V is off by a mean of 0.25 eV (2.1%), which passes the limit of 3% that was set beforehand, as do its trends. It had no case like this one, so this counts as unchecked.", "Vertical affinities and the other thresholds have no check of their own."], "check_of_the_search": "120 of these molecules, of up to 25 atoms, were drawn at random and calculated again from other starts, with twice the search. Of 63 main-group ones, 59 kept their ionisation energies and adiabatic affinity within 0.05 eV (about 0.5% of an ionisation energy), and in 1 a value changed by over 0.2 eV or only one search found the ion. Of 57 with a transition metal, 54 kept their ionisation energies and adiabatic affinity within 0.05 eV (about 0.5% of an ionisation energy), and in none a value changed by over 0.2 eV or only one search found the ion.", "check_in_a_second_code": "Psi4 1.11 repeated ωB97M-V's single points for 56 small molecules drawn at random, from its own first guess and with no search for the electronic state. Of 99 adiabatic ionisation energies and affinities, 88 agree within 0.02 eV (about 0.2% of an ionisation energy, or 1% of an affinity), and 9 differ by over 0.1 eV. In 8 of those Psi4's total energies are the higher, as they would be if it stopped in a higher state. The median difference is 0.3 meV. ", "doubts": ["Some of these results are doubtful; see the notes after them."], "ionisation": {"vertical_ionisation_energy": {"eV": {"ωB97M-V": 8.29, "PBE0-D3(BJ)": 8.41, "r²SCAN-D4": 8.46, "B2GP-PLYP-D3(BJ)": 8.69}, "agreement": "They agree on its sign, and span 0.40 eV (5% of ωB97M-V's).", "of_which_eV": {"spin–orbit": -0.01}}, "adiabatic_ionisation_energy": {"eV": {"ωB97M-V": 7.25, "PBE0-D3(BJ)": 7.48, "r²SCAN-D4": 7.67, "B2GP-PLYP-D3(BJ)": 7.8}, "agreement": "They agree on its sign, and span 0.55 eV (8% of ωB97M-V's).", "of_which_eV": {"zero-point": 0.01, "spin–orbit": -0.01}}, "the_ion's_relaxation_from_the_neutral's_structure_in_ωB97M-V_eV": -1.05, "the_orbital_that_is_emptied_in_ωB97M-V": {"percent_on": {"Ru 4d": 61, "C 2p": 12, "O 2p": 9, "P 3p": 5, "P 3s": 4}, "rms_radius_Å": 1.7, "without_that_electron_it_is_a": "doublet"}}, "attachment": {"vertical_electron_affinity": {"eV": {"ωB97M-V": 1.51, "PBE0-D3(BJ)": 1.65, "r²SCAN-D4": 1.73, "B2GP-PLYP-D3(BJ)": 1.64}, "agreement": "They agree on its sign, and span 0.22 eV (15% of ωB97M-V's).", "of_which_eV": {"spin–orbit": 0.0}}, "adiabatic_electron_affinity": {"eV": {"ωB97M-V": 1.99, "PBE0-D3(BJ)": 2.16, "r²SCAN-D4": 2.31, "B2GP-PLYP-D3(BJ)": 2.24}, "agreement": "They agree on its sign, and span 0.32 eV (16% of ωB97M-V's).", "of_which_eV": {"zero-point": 0.04, "spin–orbit": 0.0}}, "anion's_vertical_detachment_energy": {"eV": {"ωB97M-V": 2.61, "PBE0-D3(BJ)": 2.75, "r²SCAN-D4": 2.81, "B2GP-PLYP-D3(BJ)": 2.84}, "agreement": "They agree on its sign, and span 0.23 eV (9% of ωB97M-V's).", "of_which_eV": {"spin–orbit": 0.0}}, "the_ion's_relaxation_from_the_neutral's_structure_in_ωB97M-V_eV": -0.43, "the_extra_electron's_orbital_in_the_relaxed_anion_in_ωB97M-V": {"percent_on": {"C 2p": 34, "Ru 4d": 21, "O 2p": 16, "C 2s": 7, "P 3p": 6, "Ru 5s": 4, "beyond the free atoms' filled and partly filled shells": 8}, "rms_radius_Å": 2.1, "without_that_electron_it_is_a": "singlet"}}, "breaking": {"a_threshold_is": "The least energy that an electron has to bring, for two parts at rest in their lowest forms. An ion can appear later than that, since no barrier or rate of breaking is calculated, and attachment happens only at the molecule's resonances, which aren't calculated either. A negative threshold means that the step gives out energy. To break a bond into neutrals or an ion pair, an electron usually has to excite the molecule first, which can take several eV more than the energy given. Only the breaks that are listed were calculated, and another, such as one within a ligand or the loss of H2 or HX, may need less.", "breaks": [{"parts": [{"species": "Ru(CO)2(PF3)", "name": "dicarbonyl(trifluorophosphine)ruthenium", "spins": {"Ru(CO)2(PF3)": "singlet", "Ru(CO)2(PF3)⁺": "doublet", "Ru(CO)2(PF3)⁻": "doublet"}, "in_ωB97M-V_eV": {"adiabatic ionisation energy": 7.11, "adiabatic electron affinity": 1.9}}, {"species": "CO", "name": "carbon monoxide", "spins": {"CO": "singlet", "CO⁺": "doublet"}, "in_ωB97M-V_eV": {"adiabatic ionisation energy": 14.21}, "notes": ["No form of CO⁻ was found that holds its electron and lies less than 1 eV above CO, in ωB97X-D3(BJ) and without zero-point energy."]}], "thresholds": [{"bond dissociation energy at 0 K": "Ru(CO)3(PF3) → Ru(CO)2(PF3) + CO", "eV": {"ωB97M-V": 1.68, "PBE0-D3(BJ)": 1.9, "r²SCAN-D4": 1.94, "B2GP-PLYP-D3(BJ)": 1.86}, "agreement": "They agree on its sign, and span 0.26 eV (15% of ωB97M-V's).", "of_which_eV": {"zero-point": -0.09, "spin–orbit": 0.0}}, {"dissociative ionisation": "e⁻ + Ru(CO)3(PF3) → Ru(CO)2(PF3)⁺ + CO + 2 e⁻", "eV": {"ωB97M-V": 8.8, "PBE0-D3(BJ)": 9.23, "r²SCAN-D4": 9.44, "B2GP-PLYP-D3(BJ)": 9.53}, "agreement": "They agree on its sign, and span 0.73 eV (8% of ωB97M-V's).", "of_which_eV": {"zero-point": -0.08, "spin–orbit": -0.01}, "dissociation_energy_of_Ru(CO)3(PF3)⁺_into_these_in_ωB97M-V_eV": 1.54}, {"dissociative ionisation": "e⁻ + Ru(CO)3(PF3) → Ru(CO)2(PF3) + CO⁺ + 2 e⁻", "eV": {"ωB97M-V": 15.9, "PBE0-D3(BJ)": 15.87, "r²SCAN-D4": 15.77, "B2GP-PLYP-D3(BJ)": 15.88}, "agreement": "They agree on its sign, and span 0.13 eV (1% of ωB97M-V's).", "of_which_eV": {"zero-point": -0.09, "spin–orbit": 0.0}, "dissociation_energy_of_Ru(CO)3(PF3)⁺_into_these_in_ωB97M-V_eV": 8.65}, {"dissociative attachment": "e⁻ + Ru(CO)3(PF3) → Ru(CO)2(PF3)⁻ + CO", "eV": {"ωB97M-V": -0.22, "PBE0-D3(BJ)": -0.16, "r²SCAN-D4": -0.26, "B2GP-PLYP-D3(BJ)": -0.35}, "agreement": "They agree on its sign, and span 0.19 eV (86% of ωB97M-V's).", "of_which_eV": {"zero-point": -0.14, "spin–orbit": 0.0}, "dissociation_energy_of_Ru(CO)3(PF3)⁻_into_these_in_ωB97M-V_eV": 1.77}, {"ion pair": "e⁻ + Ru(CO)3(PF3) → Ru(CO)2(PF3)⁻ + CO⁺ + e⁻", "eV": {"ωB97M-V": 14.0, "PBE0-D3(BJ)": 13.81, "r²SCAN-D4": 13.58, "B2GP-PLYP-D3(BJ)": 13.68}, "agreement": "They agree on its sign, and span 0.42 eV (3% of ωB97M-V's).", "of_which_eV": {"zero-point": -0.13, "spin–orbit": 0.0}}]}, {"parts": [{"species": "Ru(CO)3", "name": "tricarbonylruthenium", "spins": {"Ru(CO)3": "singlet", "Ru(CO)3⁺": "doublet", "Ru(CO)3⁻": "doublet"}, "in_ωB97M-V_eV": {"adiabatic ionisation energy": 7.16, "adiabatic electron affinity": 1.58}}, {"species": "PF3", "name": "phosphorus trifluoride", "spins": {"PF3": "singlet", "PF3⁺": "doublet", "PF3⁻": "doublet"}, "in_ωB97M-V_eV": {"adiabatic ionisation energy": 11.4, "adiabatic electron affinity": -0.36}}], "thresholds": [{"bond dissociation energy at 0 K": "Ru(CO)3(PF3) → Ru(CO)3 + PF3", "eV": {"ωB97M-V": 1.69, "PBE0-D3(BJ)": 1.75, "r²SCAN-D4": 1.76, "B2GP-PLYP-D3(BJ)": 1.82}, "agreement": "They agree on its sign, and span 0.13 eV (8% of ωB97M-V's).", "of_which_eV": {"zero-point": -0.07, "spin–orbit": 0.0}}, {"dissociative ionisation": "e⁻ + Ru(CO)3(PF3) → Ru(CO)3⁺ + PF3 + 2 e⁻", "eV": {"ωB97M-V": 8.84, "PBE0-D3(BJ)": 9.22, "r²SCAN-D4": 9.45, "B2GP-PLYP-D3(BJ)": 9.62}, "agreement": "They agree on its sign, and span 0.78 eV (9% of ωB97M-V's).", "of_which_eV": {"zero-point": -0.06, "spin–orbit": -0.01}, "dissociation_energy_of_Ru(CO)3(PF3)⁺_into_these_in_ωB97M-V_eV": 1.59}, {"dissociative ionisation": "e⁻ + Ru(CO)3(PF3) → Ru(CO)3 + PF3⁺ + 2 e⁻", "eV": {"ωB97M-V": 13.09, "PBE0-D3(BJ)": 12.93, "r²SCAN-D4": 12.78, "B2GP-PLYP-D3(BJ)": 13.07}, "agreement": "They agree on its sign, and span 0.31 eV (2% of ωB97M-V's).", "of_which_eV": {"zero-point": -0.04, "spin–orbit": 0.0}, "dissociation_energy_of_Ru(CO)3(PF3)⁺_into_these_in_ωB97M-V_eV": 5.83}, {"dissociative attachment": "e⁻ + Ru(CO)3(PF3) → Ru(CO)3⁻ + PF3", "eV": {"ωB97M-V": 0.1, "PBE0-D3(BJ)": -0.06, "r²SCAN-D4": -0.24, "B2GP-PLYP-D3(BJ)": -0.17}, "agreement": "They disagree on its sign, and span 0.34 eV (340% of ωB97M-V's).", "of_which_eV": {"zero-point": -0.11, "spin–orbit": 0.0}, "dissociation_energy_of_Ru(CO)3(PF3)⁻_into_these_in_ωB97M-V_eV": 2.09}, {"dissociative attachment": "e⁻ + Ru(CO)3(PF3) → Ru(CO)3 + PF3⁻", "eV": {"ωB97M-V": 2.05, "PBE0-D3(BJ)": 1.96, "r²SCAN-D4": 1.93, "B2GP-PLYP-D3(BJ)": 2.16}, "agreement": "They agree on its sign, and span 0.23 eV (11% of ωB97M-V's).", "of_which_eV": {"zero-point": -0.15, "spin–orbit": 0.0}, "dissociation_energy_of_Ru(CO)3(PF3)⁻_into_these_in_ωB97M-V_eV": 4.04}, {"ion pair": "e⁻ + Ru(CO)3(PF3) → Ru(CO)3⁺ + PF3⁻ + e⁻", "eV": {"ωB97M-V": 9.21, "PBE0-D3(BJ)": 9.43, "r²SCAN-D4": 9.62, "B2GP-PLYP-D3(BJ)": 9.96}, "agreement": "They agree on its sign, and span 0.75 eV (8% of ωB97M-V's).", "of_which_eV": {"zero-point": -0.14, "spin–orbit": -0.01}}]}], "notes": ["In ωB97M-V the lowest dissociative ionisation here is e⁻ + Ru(CO)3(PF3) → Ru(CO)2(PF3)⁺ + CO + 2 e⁻, at 8.80 eV. Another is lower in PBE0-D3(BJ).", "In ωB97M-V the lowest dissociative attachment here is e⁻ + Ru(CO)3(PF3) → Ru(CO)2(PF3)⁻ + CO, at -0.22 eV. It's the lowest in the other methods too."]}, "structures": [{"species": "Ru(CO)3(PF3)", "spin": "singlet", "in_ωB97X-D3(BJ)": {"parts": [{"part": "Ru", "count": 1, "Hirshfeld_charge_e": 0.12}, {"part": "CO", "count": 1, "distances_Å": {"Ru–C": 1.907}, "Hirshfeld_charge_e": -0.08}, {"part": "CO", "count": 2, "distances_Å": {"Ru–C": 1.946}, "Hirshfeld_charge_e": -0.01}, {"part": "PF3", "count": 1, "distances_Å": {"Ru–P": 2.172}, "Hirshfeld_charge_e": -0.03}], "angles_degrees": {"C–Ru–C": [92, 174], "C–Ru–P": [91, 130]}, "zero_point_energy_eV": 0.977, "atoms_Å": "Ru 0.000 0.000 0.000; C -0.358 -1.653 -0.880; O -0.521 -2.727 -1.230; C -1.864 0.186 0.525; O -2.953 0.332 0.807; C 1.845 -0.009 -0.618; O 2.913 0.023 -0.996; F 0.952 1.771 2.719; P 0.652 0.384 2.036; F -0.278 -0.177 3.166; F 1.984 -0.321 2.463"}}, {"species": "Ru(CO)3(PF3)⁺", "spin": "doublet", "⟨S²⟩_in_ωB97M-V": 0.75, "spins_relaxed": ["doublet", "quartet"], "starts_relaxed": {"by the learned potential": 21, "by DFT": 4}, "in_ωB97X-D3(BJ)": {"parts": [{"part": "Ru", "count": 1, "Hirshfeld_charge_e": 0.33, "Hirshfeld_spin": 0.96}, {"part": "CO", "count": 1, "distances_Å": {"Ru–C": 2.009}, "Hirshfeld_charge_e": 0.15, "Hirshfeld_spin": 0.01}, {"part": "CO", "count": 2, "distances_Å": {"Ru–C": 1.991}, "Hirshfeld_charge_e": 0.13, "Hirshfeld_spin": 0.01}, {"part": "PF3", "count": 1, "distances_Å": {"Ru–P": 2.294}, "Hirshfeld_charge_e": 0.27, "Hirshfeld_spin": 0.01}], "angles_degrees": {"C–Ru–C": [90, 179], "C–Ru–P": [89, 90, 179]}, "zero_point_energy_eV": 0.988, "atoms_Å": "Ru 0.000 0.000 0.000; C -1.723 -0.416 -0.945; O -2.686 -0.646 -1.472; C -0.434 -1.333 1.414; O -0.673 -2.085 2.212; C 0.461 1.333 -1.407; O 0.726 2.083 -2.198; F 2.750 -0.712 1.649; P 1.952 0.484 1.103; F 1.802 1.355 2.361; F 3.041 1.248 0.331"}}, {"species": "Ru(CO)3(PF3)⁻", "spin": "doublet", "⟨S²⟩_in_ωB97M-V": 0.76, "starts_relaxed": {"by the learned potential": 18, "by DFT": 3}, "in_ωB97X-D3(BJ)": {"parts": [{"part": "Ru", "count": 1, "Hirshfeld_charge_e": 0.01, "Hirshfeld_spin": 0.39}, {"part": "CO", "count": 1, "distances_Å": {"Ru–C": 1.88}, "Hirshfeld_charge_e": -0.24, "Hirshfeld_spin": 0.06}, {"part": "CO", "count": 2, "distances_Å": {"Ru–C": 1.917}, "Hirshfeld_charge_e": -0.24, "Hirshfeld_spin": 0.23}, {"part": "PF3", "count": 1, "distances_Å": {"Ru–P": 2.14}, "Hirshfeld_charge_e": -0.27, "Hirshfeld_spin": 0.08}], "angles_degrees": {"C–Ru–C": [97, 151], "C–Ru–P": [98, 116]}, "zero_point_energy_eV": 0.932, "atoms_Å": "Ru 0.000 0.000 0.000; C -0.273 -1.728 -0.688; O -0.409 -2.831 -1.005; C -1.843 0.458 0.261; O -2.957 0.712 0.436; C 1.700 0.321 -0.825; O 2.736 0.490 -1.310; F 1.093 1.418 2.863; P 0.631 0.115 2.041; F -0.337 -0.401 3.202; F 1.894 -0.742 2.513"}}], "notes_on_the_results": {"doubts": ["ωB97M-V lies 0.44 eV outside the other functionals' range for e⁻ + Ru(CO)3(PF3) → Ru(CO)2(PF3)⁺ + CO + 2 e⁻ (and over 0.3 eV for 1 more threshold), so the main value is unsure. In smaller compounds of transition metals where it did so, CCSD(T) usually lay towards the others."]}, "run_times": ["ωB97X-D3(BJ) relaxations of a neutral species, with its vibrations, and its single points in four functionals and with spin–orbit coupling, and its ions at that structure, its Hartree–Fock orbitals and its dipole in small fields, in PySCF, 3 runs (7 to 11 atoms): 839 to 3,251 s each on 8 vCPUs (AMD EPYC).", "search over the ions' shapes, conformers and spins, with the learned potential OrbMol-v2, 4 runs (4 to 11 atoms): 19 to 48 s each on 4 vCPUs (AMD EPYC).", "ωB97X-D3(BJ) relaxations of a cation, with its vibrations, and its single points in four functionals and with spin–orbit coupling, in PySCF, 3 runs (7 to 11 atoms): 746 to 2,113 s each on 8 vCPUs (AMD EPYC, Intel Xeon).", "ωB97X-D3(BJ) relaxations of an anion, with its vibrations, and its single points in four functionals and with spin–orbit coupling, in PySCF, 3 runs (7 to 11 atoms): 928 to 3,090 s each on 8 vCPUs (AMD EPYC, Intel Xeon).", "search over shapes, conformers and spins, with the learned potential OrbMol-v2 (9 atoms): 26 s on 4 vCPUs (AMD EPYC).", "ωB97X-D3(BJ) relaxations of a neutral species, with its vibrations, and its single points in four functionals and with spin–orbit coupling, and its ions at that structure, its Hartree–Fock orbitals and its dipole in small fields, in PySCF, 2 runs (2 to 4 atoms): 21 to 63 s each on 4 vCPUs (AMD EPYC).", "ωB97X-D3(BJ) relaxations of a cation, with its vibrations, and its single points in four functionals and with spin–orbit coupling, in PySCF, 2 runs (2 to 4 atoms): 26 to 135 s each on 4 vCPUs (AMD EPYC).", "ωB97X-D3(BJ) relaxations of an anion, in PySCF (2 atoms): 14 s on 4 vCPUs (AMD EPYC).", "ωB97X-D3(BJ) relaxations of an anion, with its vibrations, and its single points in four functionals and with spin–orbit coupling, in PySCF (4 atoms): 226 s on 4 vCPUs (AMD EPYC)."]}